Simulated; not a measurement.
{"formula": "Li6CuB4O10", "space_group": "P1", "property": "effective masses", "method": {"name": "r²SCAN without spin–orbit coupling or phonons, as the bare bands' conductivity masses, averaged over each edge's carriers at 300 K", "program": "The DFT code and BoltzTraP2 26.3.1"}, "notes": ["A carrier's mass is the harmonic mean over directions.", "The distance to the next band is the least at one k-point, among the states within 0.1 eV of the edge.", "A density-of-states mass is that of one band with both spins which would hold as many carriers.", "The moments are held in their order, which a real crystal may have lost at 300 K. Another order, even of nearly the same energy, can halve or double a heavy mass.", "Values are capped at 50 mₑ. A heavier mass is only rough, and the interpolation's noise can make it far too light.", "Coordinates of k are in the reciprocal axes of the conventional cell.", "The remaining notes are on the crystal's structure and ground state.", "A real form can lie above another if it is made at high pressure or temperature. DFT can also misrank two forms, as r²SCAN puts rutile above anatase, and hcp Co above bcc.", "r²SCAN can choose the wrong magnetic order, or give one to a crystal that really has none."], "caution": "Some of these results are doubtful; see the notes after them.", "values": {"electron_mass_mₑ": 25, "electron_masses_by_direction_mₑ": {"at 20° from [1−10]": 11, "at 12° from the normal to the ab plane": 38, "at 11° from [110]": "over 50"}, "electron_density_of_states_mass_mₑ": 12, "effective_density_of_conduction_states_at_300_K_per_cm3": 1.1e+21, "conduction_bottom_at": "zone-boundary point k = (0, 0.5, 0)", "distance_to_the_next_conduction_band_of_its_spin_eV": 2.78, "distance_to_the_conduction_bottom_of_the_other_spin_eV": 2.78, "hole_mass_mₑ": 12, "hole_masses_by_direction_mₑ": {"at 24° from [1−10]": 4.6, "at 13° from the normal to the ab plane": 39, "at 14° from [110]": "over 50"}, "hole_density_of_states_mass_mₑ": 14, "effective_density_of_valence_states_at_300_K_per_cm3": 1.3e+21, "valence_top_at": "zone-boundary point k = (0, 0, 0.5)", "distance_to_the_next_valence_band_of_its_spin_eV": 0.72, "distance_to_the_valence_top_of_the_other_spin_eV": 0.51}, "structure": {"cell": {"a": 4.689, "b": 6.274, "c": 7.202, "alpha": 80.88, "beta": 71.39, "gamma": 76.6}, "sites": [["Li", "1a", 0, 0, 0], ["Li", "1a", 0.0281, 0.5998, 0.1906], ["Li", "1a", 0.0776, 0.4661, 0.904], ["Li", "1a", 0.5846, 0.2615, 0.8425], ["Li", "1a", 0.6532, 0.7758, 0.7819], ["Li", "1a", 0.8766, 0.4643, 0.5646], ["Cu", "1a", 0.8843, 0.9554, 0.4025], ["B", "1a", 0.2666, 0.1688, 0.6193], ["B", "1a", 0.353, 0.6477, 0.5507], ["B", "1a", 0.4153, 0.239, 0.2398], ["B", "1a", 0.5209, 0.7458, 0.178], ["O", "1a", 0.0229, 0.2285, 0.7775], ["O", "1a", 0.0476, 0.7188, 0.5718], ["O", "1a", 0.2108, 0.2489, 0.436], ["O", "1a", 0.2314, 0.8384, 0.1726], ["O", "1a", 0.3036, 0.3464, 0.0934], ["O", "1a", 0.4602, 0.5532, 0.7036], ["O", "1a", 0.5425, 0.0529, 0.6357], ["O", "1a", 0.5765, 0.6592, 0.3631], ["O", "1a", 0.7059, 0.128, 0.2134], ["O", "1a", 0.7723, 0.7213, 0.019]], "relaxed_in": "r²SCAN", "starting_structure": "a measured one from the Crystallography Open Database"}, "ground_state": {"method": "r²SCAN", "program": "dft", "energy_above_hull_meV_per_atom": 43, "magnetic_order": "ferromagnetic", "kind_of_order_is_decided_in_this_method": false}, "notes_on_the_results": {"notes": ["Electrons, whose edge lies at the zone-boundary point k = (0, 0.5, 0): 11.2 mₑ at 20° from [1−10], 38.1 at 12° from the normal to the ab plane and 180 at 11° from [110], with a harmonic mean of 24.8. Their density-of-states mass, that of one band with both spins which would hold as many carriers as all their valleys do, is 12.2 mₑ. At the edge's own wavevector, the next band of its spin lies 4.08 eV higher. Among the states within 0.1 eV of the edge, that vertical distance falls to about 2.78 eV. The other spin's edge lies about 2.78 eV higher.", "Holes, whose edge lies at the zone-boundary point k = (0, 0, 0.5): 4.60 mₑ at 24° from [1−10], 39.1 at 13° from the normal to the ab plane and 130 at 14° from [110], with a harmonic mean of 12.0. Their density-of-states mass, that of one band with both spins which would hold as many carriers as all their valleys do, is 14.2 mₑ. At the edge's own wavevector, the next band of its spin lies 0.99 eV lower. Among the states within 0.1 eV of the edge, that vertical distance falls to about 0.72 eV. The other spin's edge lies about 0.51 eV lower.", "HSE06 puts the conduction bottom near k = (0.1, −0.32, 0.17), so the electrons' masses may differ from these.", "HSE06 puts the valence top near k = (0.4, −0.27, 0), so the holes' masses may differ from these.", "The gap of these bands, 1.90 eV, is well under HSE06's, 4.24, but HSE06 can overstate the gaps of such compounds, so either may be the nearer.", "The remaining notes are on the crystal's structure and ground state.", "The crystal's relaxation moved far from the starting structure.", "Another structure of this formula, one from the Materials Project in space group P-1, lies 32 meV per atom below the crystal.", "The magnetic order is undecided, since the lowest states are too close to rank with confidence.", "Without a U, the gap in r²SCAN of a compound with moments on an open d shell can be several times too narrow."], "on_the_method": {"known_error": "We have no test on magnets or on bands as narrow as its electrons' and holes', whose masses depend strongly on the functional, and whose real carriers often hop as small polarons."}}, "run_times": {"this_property": ["r²SCAN single point with band energies, 5 runs (21 atoms, 224 k-points, spin-polarised): from 33 s (bands at 1 k-point) to 69 s (bands at 320 k-points) on 16 vCPUs (AMD EPYC), summing to 4.4 min.", "BoltzTraP2, band interpolation and Boltzmann transport (21 atoms, 2 bands, 404 irreducible k-points): 3 s on 4 vCPUs (Intel Xeon).", "Together these used 71 vCPU-minutes."]}}